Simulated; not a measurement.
{"formula": "PdGa8", "space_group": "I4/mmm", "property": "Bader charges", "method": {"name": "r²SCAN, with Bader's analysis of the density", "program": "our DFT code", "known_error": "In our tests on over 100 crystals, our DFT code's and VASP's mean charges of an element differed by 0.01 e in the median, and by about 0.3 e at most, in perchlorates, where our DFT code's match a calculation with all the electrons."}, "notes": ["Sites are numbered by element in the order of the structure's list, and are given only where an element's atoms differ by 0.05 e or more.", "A Bader charge is not an oxidation state: in a salt it's usually smaller, and in an alloy it also counts how the atoms share the space.", "Our own script averages the atoms' charges, and gives any maximum of the density on a bond between two like atoms of a non-metal or metalloid to those atoms.", "Electrons between the atoms, as in an electride, count as an atom's unless the density has a maximum there."], "values": {"mean_charges_e": {"Pd": -0.57, "Ga": 0.07}, "charges_of_unlike_sites_e": {"Ga1": 0.14, "Ga2": 0.0}, "mean_basin_volumes_Å3": {"Pd": 17.7, "Ga": 17.7}}, "structure": {"cell": {"a": 10.85, "c": 2.706}, "sites": [["Pd", "2a", 0, 0, 0], ["Ga", "8h", 0.3477, 0.3477, 0], ["Ga", "8i", 0.3321, 0, 0]], "relaxed_in": "r²SCAN", "starting_structure": "a calculated one from the Alexandria database"}, "ground_state": {"method": "r²SCAN", "program": "our DFT code", "energy_above_hull_meV_per_atom": 187, "magnetic_order": "none"}, "run_times": {"this_property": ["Our DFT code, r²SCAN single point with Bader charges (9 atoms, 648 k-points): 23 s on 4 vCPUs (Intel Xeon)."]}}